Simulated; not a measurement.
{"formula": "Sc8PTe4S3", "space_group": "R-3m", "property": "plasma frequency and Fermi velocity", "method": {"name": "r²SCAN", "program": "The DFT code and BoltzTraP2 26.3.1", "known_error": "In our tests on 28 metals, its plasma frequencies missed the measured ones by 13% in the median and were mostly too high, most of all in the magnets Fe and FeSn, at 1.7 and 2.6 times the measured."}, "notes": ["BoltzTraP2 interpolated the bands from 189 irreducible k-points. The sums over the Fermi surface are at 300 K, without spin–orbit coupling. The plasma frequency is Drude's, unscreened. All electrons are taken to have one mean free path λ, which isn't calculated. Correlations that make electrons heavier are left out."], "structure": {"cell": {"a": 7.753, "c": 19.781}, "sites": [["Sc", "6c", 0, 0, 0.2668], ["Sc", "18h", 0.1648, 0.8352, 0.0668], ["P", "3a", 0, 0, 0], ["Te", "3b", 0, 0, 0.5], ["Te", "9d", 0.5, 0, 0.5], ["S", "9e", 0.5, 0, 0]], "relaxed_in": "r²SCAN", "starting_structure": "a calculated one from the Alexandria database"}, "values": {"plasma_frequency_eV": 2.77, "rms_fermi_velocity_1e5_m_per_s": 4.15, "resistivity_times_mean_free_path_1e-16_ohm_m2": 29.5, "lowest_plasma_frequency_eV": 1.57, "highest_plasma_frequency_eV": 3.2, "resistivity_times_mean_free_path_along_best_axis_1e-16_ohm_m2": 22.5, "resistivity_times_mean_free_path_along_worst_axis_1e-16_ohm_m2": 77.2}, "ground_state": {"method": "r²SCAN", "program": "dft", "energy_above_hull_meV_per_atom": 42, "magnetic_order": "none"}, "notes_on_the_results": {"notes": ["The plasma frequency is 3.20 eV in the ab plane and 1.57 along c, with a root mean square of 2.77. On their own k-mesh, these sums have 0.37 states per eV and atom at the Fermi level.", "The resistivity times λ is 22.5 × 10⁻¹⁶ Ω m² in the ab plane and 77.2 along c, with a harmonic mean of 29.5."]}, "run_times": {"this_property": ["r²SCAN single point with band energies, 5 runs (16 atoms, 5×5×5 k-mesh): from 9 s (bands at 32 k-points) to 27 s (bands at 320 k-points) on 16 vCPUs (AMD EPYC), summing to 92 s.", "BoltzTraP2, band interpolation and Boltzmann transport, 3 runs (16 atoms, 7 bands): from 2 s (32 irreducible k-points) to 4 s (189 irreducible k-points) on 4 vCPUs (AMD EPYC), summing to 9 s.", "Together these used 25 vCPU-minutes."]}}